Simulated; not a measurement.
{"formula": "CaRhAsO6", "space_group": "P-31c", "property": "dielectric response", "method": {"name": "PBEsol+U (U = 3.5 eV on Rh) perturbation theory, at 0 K", "program": "dft", "known_error": "In our tests of PBEsol on magnetic insulators, nearly all with a U, the electronic permittivity was typically 17% above the measured one (17 crystals, whose mean errors ran from 5 to 40%), and the static one typically 15% off, mostly too high, and at worst by about 43% (19, many measured at room temperature), but no tested crystal had a moment on a 4d or 5d metal."}, "notes": ["HSE06, or a U, can also open a gap in a crystal that is really a metal, and an insulator's response then doesn't apply to it.", "The remaining notes are on the crystal's structure and ground state.", "Without a U, r²SCAN can turn an insulating oxide or halide with moments into a metal.", "r²SCAN can give a metal moments that are too large, or that the real one lacks, and can choose the wrong order."], "caution": "Some of these results are doubtful; see the notes after them.", "values": {"static_permittivity": null, "electronic_permittivity": null, "ionic_permittivity": null, "refractive_index": null, "principal_refractive_indices": null, "birefringence": null, "reflectance_below_the_gap": null, "electronic_polarisability_Å3_per_formula_unit": null, "static_permittivity_tensor": null, "electronic_permittivity_tensor": null, "born_charges_e": null, "infrared_active_frequencies_cm-1": null, "permittivity_that_each_adds": null, "other_optical_frequencies_cm-1": null, "highest_polar_longitudinal_frequency_cm-1": null}, "structure": {"cell": {"a": 5.003, "c": 10.056}, "sites": [["Ca", "2b", 0, 0, 0], ["Rh", "2c", "1/3", "2/3", 0.25], ["As", "2d", "2/3", "1/3", 0.25], ["O", "12i", 0.0171, 0.3784, 0.6472]], "relaxed_in": "r²SCAN", "starting_structure": "a calculated one from the Alexandria database"}, "ground_state": {"method": "r²SCAN", "program": "dft", "energy_above_hull_meV_per_atom": 92, "magnetic_order": "ferromagnetic", "kind_of_order_is_decided_in_this_method": false}, "notes_on_the_results": {"notes": ["No permittivity is given. In r²SCAN the gap is under 0.3 eV, so the crystal was relaxed again in PBEsol+U, with a U of 3.5 eV on Rh. These results are for that crystal, and the structure that is given is the one from which it began. The new cell is 0.3% smaller, and its gap on the k-mesh is 0.11 eV. In PBEsol+U the crystal has no gap, so it screens a steady field completely.", "The crystal has no gap in r²SCAN, and a separate run found one of 1.13 eV in HSE06.", "The remaining notes are on the crystal's structure and ground state.", "The magnetic order is undecided, since the lowest states are too close to rank with confidence.", "The Rh ions lie on a symmetry axis and, by a rough count from the net moment, may have their d level partly filled. Uniform strains that split it led to no clearly lower state, but no run started from a Jahn–Teller distortion that alternates from ion to ion. So r²SCAN could have missed a gap that needs such a distortion, or an order of the orbitals or charges.", "The ground state leaves out spin–orbit coupling, which is strong on Rh, and can change or remove the moments, and with them the order and any gap."]}, "run_times": {"this_property": ["PBEsol+U single point, 13 runs (18 atoms, spin-polarised): from 6 s (32 k-points, light settings) to 54 s (256 k-points) on 4 vCPUs (Intel Xeon), summing to 4.0 min.", "PBEsol+U search for the lowest filling of the orbitals, 2 runs (18 atoms, 12 k-points, spin-polarised, light settings): 6 s to 3.1 min each on 4 vCPUs (Intel Xeon).", "PBEsol+U relaxation (18 atoms, 256 k-points, spin-polarised, 7 steps): 24 s on 16 vCPUs (Intel Xeon).", "PBEsol+U single point with band energies, 5 runs (18 atoms, 256 k-points, spin-polarised): from 7 s (bands at 35 k-points) to 25 s (bands at 54 k-points) on 16 vCPUs, summing to 80 s.", "Together these used 57 vCPU-minutes."]}}